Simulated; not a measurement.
{"material": "amorphous Hf₉₂Al₈ oxide", "nominal_atomic_percent": {"Al": 2.7, "Hf": 31.08, "O": 66.22}, "how_its_cells_were_made": "The learned potential PET-MAD-S 1.6 cooled 6 melts of about 100 atoms (starting temperature 4100 to 4500 K) at 91 to 99 K/ps, with its pressure corrected to DFT's, to 45% of their starting temperature, and then to 300 K in a few ps. VASP, in r²SCAN+rVV10 without spin, then relaxed each glass's atoms and volume at 0 K. Springs kept the hot anions from pairing. So fast a quench leaves more disorder than a real glass has, and the composition may really crystallise or unmix.", "cell": "Number 4 of 6. One cell's values scatter about the glass's.", "atoms_in_the_cell": {"Al": 2, "Hf": 31, "O": 65}, "structure": {"method": "A learned potential's quench, last relaxed in r²SCAN+rVV10 by our DFT code.", "cubic_cell_side_angstrom": 10.703, "positions_angstrom": {"Al": [[4.46, 2.16, 3.73], [1.92, 4.11, 10.35]], "Hf": [[8.08, 8.01, 6.23], [1.99, 6.07, 8.2], [9.69, 6.49, 9.82], [2.51, 10.5, 3.29], [8.15, 5.02, 4.55], [5.37, 0.12, 6.04], [10.67, 1.24, 9.26], [9.95, 4.91, 6.99], [5.96, 3.38, 6.42], [0.82, 9.13, 0.82], [10.4, 2.52, 4.27], [3.47, 9.96, 9.36], [3.46, 7.35, 1.6], [4.49, 7.62, 7.18], [7.72, 0.27, 8.31], [5.27, 4.83, 2.89], [0.62, 5.45, 2.49], [10.39, 10.02, 4.37], [8.34, 10.0, 1.05], [5.68, 8.46, 3.67], [7.83, 3.26, 9.06], [0.29, 8.86, 7.97], [7.56, 1.1, 3.67], [5.06, 4.8, 9.98], [8.2, 6.97, 1.98], [2.39, 1.39, 6.4], [2.64, 4.48, 5.43], [6.76, 7.85, 9.17], [1.52, 2.11, 1.62], [5.58, 1.77, 0.53], [8.59, 3.67, 1.41]], "O": [[5.62, 2.73, 2.44], [10.07, 4.26, 5.09], [1.92, 0.06, 1.23], [8.99, 4.9, 8.77], [8.65, 7.8, 8.32], [7.27, 5.19, 2.51], [1.35, 2.41, 10.33], [2.49, 8.09, 7.91], [7.44, 9.65, 9.94], [6.13, 4.75, 4.84], [9.54, 6.13, 3.33], [5.12, 9.09, 8.53], [1.52, 7.03, 1.6], [7.36, 7.45, 4.33], [8.37, 3.04, 3.45], [1.71, 5.58, 4.07], [10.6, 3.38, 2.39], [7.67, 6.77, 10.61], [2.97, 8.51, 0.07], [6.46, 7.19, 7.16], [9.24, 1.03, 4.97], [2.0, 4.2, 1.41], [5.98, 1.95, 4.85], [9.98, 8.87, 5.98], [3.84, 9.06, 2.72], [7.98, 3.83, 6.47], [3.24, 1.63, 2.52], [7.42, 1.05, 1.63], [3.81, 0.74, 4.72], [0.89, 9.16, 2.99], [8.78, 10.13, 3.11], [5.05, 6.67, 9.17], [10.1, 10.68, 0.35], [6.24, 10.34, 4.13], [0.77, 5.34, 9.78], [4.6, 5.71, 1.09], [7.18, 9.83, 6.71], [9.68, 10.29, 8.35], [3.86, 3.84, 3.91], [1.27, 4.61, 7.0], [4.5, 0.25, 10.66], [0.28, 8.07, 9.83], [3.13, 4.83, 9.31], [0.09, 6.72, 7.72], [6.05, 4.06, 8.35], [6.83, 8.52, 1.91], [9.53, 5.43, 0.94], [6.91, 3.88, 0.18], [4.28, 3.07, 10.64], [9.32, 2.72, 10.56], [0.6, 1.03, 3.16], [9.55, 8.27, 1.25], [8.99, 1.89, 8.17], [6.35, 1.48, 7.24], [1.57, 2.74, 5.02], [8.88, 6.23, 6.01], [0.97, 1.8, 7.65], [1.42, 10.29, 9.12], [4.63, 6.72, 3.35], [3.73, 0.23, 7.4], [4.8, 8.78, 5.58], [6.88, 1.53, 9.72], [3.85, 3.0, 6.44], [3.5, 5.93, 6.66], [1.46, 10.57, 5.28]]}}, "density": {"method": "The volume that VASP's r²SCAN+rVV10 gave after the learned potential's quench.", "known_error": "It was 4% from the measured density (root mean square) in 45 oxide glasses and dense films.", "g_per_cm3": 8.98}, "thermal_conductivity": {"method": "Calculated by the harmonic theory of Allen and Feldman, in r²SCAN+rVV10 without spin, by our plane-wave PAW DFT code. That relaxed the cell's atoms again at its volume, to 0.003 eV/Å, and found its force constants by perturbation theory, at 500 eV and Γ. They were interpolated to 4×4×4 wavevectors, with the long-ranged forces of the Born charges. A mode's diffusivity sums its couplings to the others by the heat flux, and we gave that sum's delta function a Gaussian's standard deviation of 1.2 meV, which is four spacings of the lower half of the modes. The modes have Bose–Einstein statistics, and the structure is frozen at every temperature. Anharmonicity, the long free paths of sound waves, any electrons' heat and a film's interfaces are left out.", "known_error": "It usually reads low, and it failed its check on films. For about 55 bulk oxide glasses at room temperature, it gave a median 0.8 of the measured value, and 0.65 to 1.1 for eight in ten. About a quarter of those were measured as diffusivities, which we multiplied by our own heat capacities. For 19 oxide and nitride films the median was 0.8 too, but that range was 0.5 to 1.6, and it predicted the changes between one laboratory's films no better than assuming none. In–Zn and In–Ga–Zn oxides read 0.45 to 0.75, and no oxide of Hf or Zr could be checked. Other temperatures are nearly unchecked, and the cold values can be much lower still, as Si₃N₄'s was at 100 K.", "at_300_k_w_per_m_k": 0.794, "along_x_y_and_z_at_300_k_w_per_m_k": [0.792, 0.801, 0.79], "by_temperature_w_per_m_k": {"100 K": 0.383, "150 K": 0.532, "200 K": 0.647, "250 K": 0.733, "300 K": 0.794, "400 K": 0.872, "500 K": 0.916, "600 K": 0.942}}, "dielectric_response": {"method": "Perturbation theory in r²SCAN+rVV10 by our DFT code, on a shifted 2×2×2 mesh, with the ions' part from the harmonic modes at Γ. One soft mode can dominate that part in a cell.", "known_error": "These weren't themselves checked against measurements. In 356 oxide cells both constants were a median 2% above those of a method in VASP, whose static constant erred by about 25% against measured oxides. That one was 1.6 to 1.8 times too high for five of nine films with much La or Zr, and only 0.4 to 0.6 of the four highest measured constants, those of Nb₂O₅, SrTa₂O₆, LaLuO₃ and a bismuth borate.", "electronic_dielectric_constant": 4.24, "static_dielectric_constant": 19.6, "mean_born_charges_e": {"Al": 2.99, "Hf": 5.02, "O": -2.48}}, "run_times": ["r²SCAN+rVV10 relaxation, perturbation theory with a field and Allen–Feldman sums in our DFT code (98 atoms): 820 s on 16 vCPUs (AMD EPYC)."]}